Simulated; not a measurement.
{"formula": "BaMg2AgGe", "space_group": "I4mm", "property": "electric field gradients and quadrupole couplings", "method": {"name": "r²SCAN", "program": "dft", "known_error": "In our tests on 74 crystals, 83 quadrupole couplings of various elements lay typically 10% from the measured ones, and within 25% four times in five, though small ones can be far off."}, "notes": ["The gradients are for atoms at rest. Vzz is the tensor's principal value of largest size. A coupling is the size of eQVzz/h, for the isotope's tabulated quadrupole moment Q (Stone, IAEA, INDC(NDS)-0833, 2021)."], "caution": "Some of these results are doubtful; see the notes after them.", "structure": {"cell": {"a": 4.583, "c": 12.184}, "sites": [["Ba", "2a", 0, 0, 0], ["Mg", "4b", 0, 0.5, 0.2387], ["Ag", "2a", 0, 0, 0.3831], ["Ge", "2a", 0, 0, 0.6097]], "relaxed_in": "r²SCAN", "starting_structure": "a calculated one from the Open Quantum Materials Database"}, "values": {"sites": {"Ba": {"Vzz_1e21_V_per_m2": 8.03, "asymmetry": 0.0, "isotope": "137Ba", "quadrupole_coupling_size_MHz": 45.8, "highest_NQR_line_MHz": 22.9}, "Mg": {"Vzz_1e21_V_per_m2": 0.81, "asymmetry": 0.76, "Vzz_axis": "at right angles to c", "isotope": "25Mg", "quadrupole_coupling_size_MHz": 3.9, "highest_NQR_line_MHz": 1.07}, "Ag": {"Vzz_1e21_V_per_m2": -7.99, "asymmetry": 0.0}, "Ge": {"Vzz_1e21_V_per_m2": 7.21, "asymmetry": 0.0, "isotope": "73Ge", "quadrupole_coupling_size_MHz": 34.2, "highest_NQR_line_MHz": 5.69}}}, "ground_state": {"method": "r²SCAN", "program": "dft", "energy_above_hull_meV_per_atom": 62, "magnetic_order": "none"}, "notes_on_the_results": {"notes": ["At Ba, Ag and Ge, a coarser mesh of k-points may change the gradient by up to a quarter, or by 0.04 × 10²¹ V/m² where it is small."]}, "run_times": {"this_property": ["r²SCAN single point with electric field gradients, 2 runs (5 atoms): 25 s (1,600 k-points) and 31 s (3,087 k-points) on 4 vCPUs (AMD EPYC)."]}}